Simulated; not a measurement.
{"material": "amorphous SiO₂/largely crystalline HfO₂ with an oxide layer of 75% Sn and 25% Sc", "family": "dipole layers between amorphous silica and largely crystalline hafnia", "design": {"dopant": "Sc", "codopant": "Sn", "share": 75}, "added_cations_1e14_per_cm2": {"Sc": 1.81, "Sn": 5.44}, "method": "Learned potentials made this structure. NEP89 quenched the two films, and PET-MAD relaxed them, and then, with every mass set to 25 u, melted the middle of the stack at 5000 K, held it at 3200 K for 4.5 ps, cooled it to 1400 K in 9 ps and then to 100 K, and relaxed it. r²SCAN at 500 eV (PAW, Γ point, dipole correction) then relaxed it for up to 12 steps, towards 0.12 eV/Å. Atoms tagged 0 stayed where the potentials put them, and those tagged 2 moved as one body. The undoped stacks' and crystalline oxides' values were calculated beforehand in the DFT code, with the same PAW files. A threshold shift is the vacuum step of a blank, which is the same stack with a layer of HfO₂, less this stack's.", "check_against_measurements": "This method missed its check: for six elements, differences between mean shifts were 0.32 V off, where 0.25 was allowed and predicting no change gives 0.44. That supports a large change's direction, and not its size. The other quantities are unchecked. Measured with Sc alone, in other stacks: −0.05 V for a whole film of its oxide, with fixed charge taken out (Adachi et al., ECS Transactions 11(4), 157, 2007). No measured shift was compared for Sn.", "limits": "There is no silicon channel, gate metal or fixed charge, and the layer was put at the interface by hand. The potentials have no explicit long-range electrostatics. PET-MAD's energies favour large dipoles more than r²SCAN's do, so it probably exaggerates differences between layers. The slab's free faces can set its gap. The melt's height is fixed by an assumed volume for each oxide, which the added thickness mostly repeats.", "note": "This is one small glass. Its step scatters from glass to glass by 0.6 to 1.2 V, depending on the layer, so only the mean of many is a prediction. A state's shares are as the DFT code divides it among the atoms, and another division would give other shares.", "zero_of_the_shifts": "The blank only adds HfO₂ to HfO₂, which should shift nothing, yet its vacuum step lies 0.26 ± 0.05 V from that of the stack with no layer, for an unknown cause. So the zero of these shifts is unsure by about that much, and those from the blank were mostly more negative than the measured ones. This layer's mean shift is negative from the blank and positive from the stack with no layer, so the calculation doesn't show which way it moves a threshold.", "threshold_shift_of_all_cells_V": {"mean": -0.063, "standard_error": 0.071, "cells": 120, "mean_from_the_stack_with_no_layer": 0.221}, "r2SCAN": {"vacuum_step_hafnia_less_silica_eV": -1.476, "slab_gap_eV": 3.115, "highest_filled_state_shares": {"O": 0.96, "Si": 0.0, "Hf": 0.02, "Sn": 0.01, "Sc": 0.01}, "lowest_empty_state_shares": {"O": 0.6, "Si": 0.05, "Hf": 0.02, "Sn": 0.32, "Sc": 0.0}, "threshold_shift_V": -0.91, "largest_force_left_eV_per_angstrom": 0.089, "dopants": {"Sc": {"effective_coordination_number": 5.31, "oxygen_bond_angstrom": 2.099, "share_of_its_oxygens_on_Si": 0.25, "share_of_its_oxygens_on_Hf": 0.83}, "Sn": {"effective_coordination_number": 4.53, "oxygen_bond_angstrom": 1.994, "share_of_its_oxygens_on_Si": 0.42, "share_of_its_oxygens_on_Hf": 0.62}}, "Si_O_Si_bridges": 41, "oxygens_on_one_Si": 14, "O_O_bonds": 0}, "structure_from_the_learned_potentials": {"cell_angstrom": [10.5, 10.5, 29.0], "elements": "O Si Si Si O O O Si O O O Si Si O Si O Si Si Si O Si O O Si O O O Si Si O O O O O Si O O Si O O Si O O O O Si O O Si O O O O Si O Si O O O Si Si O O Si O O O O O O O O Hf O O Hf O O O O Hf O O Hf Hf O Hf O O O Hf O Hf O O O O O Hf O Hf O O O Hf O O Hf O O Hf Hf O O Hf O O O O Hf Hf O O O O Hf O Hf O O Hf O O O Hf O O O Hf O Hf O O Hf O O Sn Sc O O Sn O O Sn O O O O Sn Sn Sc O Sn O O O O", "tags": "11100011111001000110111001011001110001011000001100101011000001110010000121212211121221122211111221212111221211112122221122111122221211222222112111111111111111111111111", "positions_angstrom": [[2.858, 3.067, 11.948], [3.95, 4.021, 11.263], [6.261, 7.509, 9.053], [1.159, 3.825, 5.838], [6.919, 7.622, 5.854], [6.469, 1.469, 6.075], [10.126, 4.294, 9.866], [9.582, 4.123, 11.408], [10.06, 10.491, 12.513], [7.89, 0.466, 10.997], [4.122, 8.004, 11.602], [8.874, 3.632, 6.163], [10.361, 4.846, 8.339], [4.407, 10.276, 18.1], [3.841, 4.795, 5.642], [1.033, 4.197, 7.425], [7.846, 0.888, 6.752], [7.123, 1.204, 9.741], [4.711, 10.158, 9.709], [4.77, 3.497, 5.243], [6.943, 3.333, 11.818], [10.168, 0.895, 10.016], [5.496, 9.233, 13.509], [8.081, 8.376, 6.737], [1.217, 0.791, 8.075], [7.188, 2.727, 10.305], [1.856, 8.238, 7.255], [1.315, 7.775, 14.649], [0.635, 10.394, 9.248], [8.982, 2.022, 6.457], [10.392, 9.069, 8.707], [5.403, 3.802, 11.904], [5.642, 8.869, 9.618], [8.026, 4.568, 11.744], [2.26, 1.358, 6.972], [3.602, 4.779, 7.241], [3.718, 9.927, 8.465], [9.384, 0.99, 11.42], [2.317, 4.683, 5.049], [9.613, 2.546, 11.836], [2.9, 2.446, 13.448], [7.567, 8.204, 8.297], [1.594, 2.268, 5.823], [10.159, 4.002, 5.212], [4.715, 6.122, 5.32], [6.066, 3.047, 6.126], [3.677, 5.585, 11.479], [5.561, 0.99, 9.439], [0.318, 7.854, 7.731], [0.245, 6.421, 8.505], [1.714, 9.817, 10.323], [8.157, 9.908, 6.196], [1.618, 1.453, 13.534], [4.162, 3.597, 8.183], [10.388, 5.085, 12.449], [4.932, 6.624, 11.608], [7.372, 3.883, 5.602], [3.384, 2.216, 7.784], [7.768, 0.681, 8.338], [3.17, 9.232, 7.089], [5.41, 7.195, 6.33], [3.951, 3.804, 9.706], [6.057, 6.552, 10.389], [4.284, 9.37, 12.474], [5.585, 6.609, 7.845], [2.811, 0.039, 6.196], [4.286, 10.447, 11.247], [9.612, 7.793, 6.61], [8.996, 4.578, 7.486], [4.389, 8.449, 6.398], [5.712, 3.369, 7.698], [5.493, 6.371, 13.112], [4.234, 0.035, 23.522], [0.635, 7.868, 13.086], [5.706, 0.036, 22.137], [3.097, 10.415, 19.722], [2.941, 8.793, 23.894], [8.226, 7.034, 21.943], [9.727, 9.05, 17.032], [6.902, 10.343, 18.253], [0.539, 1.889, 18.543], [8.229, 3.535, 21.944], [0.027, 6.918, 15.256], [4.234, 3.536, 23.525], [6.818, 5.288, 22.428], [4.237, 8.756, 20.095], [8.814, 7.278, 16.628], [5.701, 7.037, 22.135], [0.135, 1.785, 23.945], [0.134, 8.787, 23.947], [5.462, 1.544, 18.097], [2.072, 7.502, 18.112], [7.91, 3.525, 19.637], [7.371, 5.358, 20.268], [5.467, 6.788, 15.805], [2.98, 0.037, 21.936], [5.382, 8.784, 23.95], [3.566, 5.142, 16.637], [9.486, 3.535, 23.525], [6.869, 3.585, 17.954], [1.567, 5.29, 22.423], [9.499, 8.888, 19.929], [7.253, 7.142, 18.01], [1.874, 3.447, 18.249], [1.571, 1.788, 22.422], [0.45, 7.039, 22.132], [6.984, 8.716, 20.247], [6.821, 1.786, 22.43], [1.298, 9.269, 15.297], [9.268, 0.798, 18.331], [8.24, 0.023, 16.561], [8.308, 7.123, 19.774], [5.706, 3.537, 22.138], [9.76, 3.266, 19.223], [1.57, 8.788, 22.42], [0.455, 0.038, 22.131], [0.132, 5.287, 23.947], [5.379, 5.287, 23.951], [9.353, 0.894, 15.225], [3.086, 3.484, 19.859], [9.484, 7.036, 23.524], [8.232, 0.03, 21.944], [4.583, 4.008, 18.782], [2.666, 6.981, 14.599], [4.283, 1.694, 13.784], [8.177, 10.424, 19.834], [2.978, 3.538, 21.94], [9.488, 0.034, 23.524], [8.192, 5.288, 23.898], [8.195, 1.788, 23.899], [6.579, 7.714, 14.297], [2.938, 5.292, 23.894], [7.116, 1.734, 20.217], [1.67, 1.801, 20.269], [6.819, 8.786, 22.428], [2.974, 7.046, 21.938], [0.453, 3.538, 22.132], [2.942, 1.789, 23.893], [4.231, 7.038, 23.523], [5.382, 1.786, 23.95], [0.57, 8.63, 18.559], [1.471, 10.493, 18.418], [8.192, 8.786, 23.901], [5.48, 5.23, 17.388], [8.054, 7.695, 12.908], [8.104, 6.19, 15.067], [3.093, 7.068, 19.766], [4.147, 5.704, 14.712], [2.859, 9.598, 13.214], [1.2, 1.955, 16.457], [0.74, 0.62, 15.073], [4.295, 2.134, 16.612], [4.219, 1.661, 19.76], [5.865, 2.41, 14.751], [7.116, 2.448, 13.167], [2.749, 3.726, 14.479], [1.712, 8.761, 20.349], [2.225, 5.316, 20.305], [2.759, 3.352, 16.468], [1.238, 9.534, 12.166], [5.57, 8.604, 18.596], [9.776, 6.79, 18.418], [9.417, 6.454, 13.492], [4.8, 6.674, 18.712], [5.631, 4.245, 15.364], [6.667, 1.265, 16.144], [7.58, 8.786, 15.766]]}, "structure_after_r2SCAN": {"cell_angstrom": [10.5, 10.5, 29.0], "elements": "O Si Si Si O O O Si O O O Si Si O Si O Si Si Si O Si O O Si O O O Si Si O O O O O Si O O Si O O Si O O O O Si O O Si O O O O Si O Si O O O Si Si O O Si O O O O O O O O Hf O O Hf O O O O Hf O O Hf Hf O Hf O O O Hf O Hf O O O O O Hf O Hf O O O Hf O O Hf O O Hf Hf O O Hf O O O O Hf Hf O O O O Hf O Hf O O Hf O O O Hf O O O Hf O Hf O O Hf O O Sn Sc O O Sn O O Sn O O O O Sn Sn Sc O Sn O O O O", "tags": "11100011111001000110111001011001110001011000001100101011000001110010000121212211121221122211111221212111221211112122221122111122221211222222112111111111111111111111111", "positions_angstrom": [[2.921, 3.122, 11.949], [3.987, 4.087, 11.25], [6.262, 7.523, 9.043], [1.159, 3.825, 5.838], [6.919, 7.622, 5.854], [6.469, 1.469, 6.075], [10.163, 4.302, 9.866], [9.632, 4.163, 11.408], [10.121, 10.56, 12.54], [7.919, 0.509, 11.012], [4.14, 8.057, 11.613], [8.874, 3.632, 6.163], [10.361, 4.846, 8.339], [4.489, 10.341, 18.055], [3.841, 4.795, 5.642], [1.033, 4.197, 7.425], [7.846, 0.888, 6.752], [7.149, 1.23, 9.741], [4.728, 10.187, 9.685], [4.77, 3.497, 5.243], [6.988, 3.395, 11.778], [10.197, 0.902, 10.03], [5.583, 9.306, 13.456], [8.081, 8.376, 6.737], [1.217, 0.791, 8.075], [7.232, 2.762, 10.276], [1.856, 8.238, 7.255], [1.404, 7.873, 14.65], [0.643, 10.39, 9.248], [8.982, 2.022, 6.457], [10.392, 9.069, 8.707], [5.461, 3.897, 11.849], [5.651, 8.892, 9.601], [8.078, 4.618, 11.706], [2.26, 1.358, 6.972], [3.602, 4.779, 7.241], [3.718, 9.927, 8.465], [9.417, 1.032, 11.432], [2.317, 4.683, 5.049], [9.661, 2.588, 11.841], [2.977, 2.52, 13.449], [7.567, 8.204, 8.297], [1.594, 2.268, 5.823], [10.159, 4.002, 5.212], [4.715, 6.122, 5.32], [6.066, 3.047, 6.126], [3.694, 5.644, 11.492], [5.586, 1.019, 9.434], [0.318, 7.854, 7.731], [0.245, 6.421, 8.505], [1.729, 9.801, 10.312], [8.157, 9.908, 6.196], [1.689, 1.538, 13.536], [4.162, 3.597, 8.183], [10.444, 5.135, 12.438], [4.952, 6.679, 11.607], [7.372, 3.883, 5.602], [3.384, 2.216, 7.784], [7.768, 0.681, 8.338], [3.17, 9.232, 7.089], [5.41, 7.195, 6.33], [3.946, 3.86, 9.696], [6.064, 6.583, 10.387], [4.337, 9.433, 12.46], [5.585, 6.609, 7.845], [2.811, 0.039, 6.196], [4.31, 10.491, 11.222], [9.612, 7.793, 6.61], [8.996, 4.578, 7.486], [4.389, 8.449, 6.398], [5.712, 3.369, 7.698], [5.556, 6.448, 13.095], [4.369, 0.082, 23.491], [0.736, 7.934, 13.074], [5.841, 0.083, 22.106], [3.188, 10.47, 19.673], [3.076, 8.84, 23.864], [8.361, 7.081, 21.912], [9.784, 9.107, 17.008], [6.988, 10.393, 18.22], [0.643, 1.948, 18.51], [8.365, 3.582, 21.913], [0.129, 6.992, 15.247], [4.369, 3.583, 23.494], [6.953, 5.335, 22.398], [4.323, 8.812, 20.033], [8.876, 7.343, 16.596], [5.836, 7.084, 22.104], [0.27, 1.832, 23.914], [0.27, 8.834, 23.917], [5.547, 1.602, 18.066], [2.142, 7.536, 18.086], [8.028, 3.572, 19.617], [7.478, 5.405, 20.235], [5.589, 6.871, 15.775], [3.116, 0.084, 21.906], [5.517, 8.831, 23.92], [3.688, 5.218, 16.628], [9.621, 3.582, 23.495], [7.006, 3.652, 17.928], [1.703, 5.337, 22.392], [9.59, 8.938, 19.899], [7.324, 7.171, 17.975], [1.99, 3.509, 18.232], [1.706, 1.834, 22.391], [0.585, 7.086, 22.102], [7.077, 8.764, 20.204], [6.956, 1.833, 22.4], [1.354, 9.373, 15.279], [9.362, 0.852, 18.304], [8.314, 0.082, 16.543], [8.392, 7.174, 19.743], [5.841, 3.584, 22.107], [9.873, 3.318, 19.2], [1.705, 8.835, 22.39], [0.59, 0.084, 22.101], [0.268, 5.334, 23.917], [5.514, 5.334, 23.92], [9.407, 0.997, 15.212], [3.208, 3.535, 19.832], [9.619, 7.083, 23.494], [8.367, 0.077, 21.914], [4.714, 4.053, 18.761], [2.764, 7.097, 14.603], [4.364, 1.772, 13.774], [8.269, 10.471, 19.802], [3.114, 3.585, 21.91], [9.624, 0.08, 23.493], [8.327, 5.335, 23.868], [8.33, 1.835, 23.869], [6.676, 7.793, 14.237], [3.074, 5.339, 23.863], [7.23, 1.784, 20.19], [1.782, 1.852, 20.229], [6.954, 8.833, 22.397], [3.109, 7.092, 21.908], [0.588, 3.585, 22.102], [3.077, 1.836, 23.863], [4.366, 7.085, 23.492], [5.518, 1.833, 23.92], [0.648, 8.68, 18.525], [1.553, 10.541, 18.377], [8.327, 8.832, 23.87], [5.615, 5.289, 17.375], [8.188, 7.787, 12.882], [8.207, 6.246, 15.014], [3.184, 7.12, 19.726], [4.237, 5.808, 14.724], [2.93, 9.686, 13.219], [1.287, 2.045, 16.436], [0.786, 0.725, 15.058], [4.38, 2.227, 16.598], [4.325, 1.707, 19.728], [5.944, 2.487, 14.734], [7.154, 2.515, 13.13], [2.831, 3.809, 14.47], [1.81, 8.807, 20.309], [2.341, 5.364, 20.275], [2.85, 3.447, 16.451], [1.308, 9.621, 12.175], [5.652, 8.659, 18.535], [9.848, 6.846, 18.378], [9.54, 6.545, 13.476], [4.888, 6.728, 18.686], [5.745, 4.322, 15.34], [6.738, 1.323, 16.113], [7.649, 8.85, 15.73]]}, "run_times": ["melt and quench of 2 cells with the learned potential PET-MAD, 64 runs (167 atoms): 2,119 to 5,516 s each on 4 vCPUs (AMD EPYC, Intel Xeon).", "r²SCAN relaxation, 127 runs (167 atoms): 116 to 1,240 s each on 16 vCPUs (AMD EPYC, Intel Xeon).", "HSE06 single point, 4 runs (167 atoms): 439 to 842 s each on 16 vCPUs (AMD EPYC, Intel Xeon)."]}